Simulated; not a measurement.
{"material": "amorphous SiO₂/largely crystalline HfO₂ with an oxide layer of 50% Ge and 50% Y", "family": "dipole layers between amorphous silica and largely crystalline hafnia", "design": {"dopant": "Y", "codopant": "Ge", "share": 50}, "added_cations_1e14_per_cm2": {"Ge": 3.63, "Y": 3.63}, "method": "Learned potentials made this structure. NEP89 quenched the two films, and PET-MAD relaxed them, and then, with every mass set to 25 u, melted the middle of the stack at 5000 K, held it at 3200 K for 4.5 ps, cooled it to 1400 K in 9 ps and then to 100 K, and relaxed it. r²SCAN at 500 eV (PAW, Γ point, dipole correction) then relaxed it for up to 12 steps, towards 0.12 eV/Å. Atoms tagged 0 stayed where the potentials put them, and those tagged 2 moved as one body. The undoped stacks' and crystalline oxides' values were calculated beforehand in the DFT code, with the same PAW files. A threshold shift is the vacuum step of a blank, which is the same stack with a layer of HfO₂, less this stack's.", "check_against_measurements": "This method missed its check: for six elements, differences between mean shifts were 0.32 V off, where 0.25 was allowed and predicting no change gives 0.44. That supports a large change's direction, and not its size. The other quantities are unchecked. No measured shift was compared for Ge. Measured with Y alone, in other stacks: −0.14 V for 0.1 nm of its oxide, and −0.22 V for 0.7 nm (Zheng et al., IEEE Transactions on Electron Devices, 2022).", "limits": "There is no silicon channel, gate metal or fixed charge, and the layer was put at the interface by hand. The potentials have no explicit long-range electrostatics. PET-MAD's energies favour large dipoles more than r²SCAN's do, so it probably exaggerates differences between layers. The slab's free faces can set its gap. The melt's height is fixed by an assumed volume for each oxide, which the added thickness mostly repeats.", "note": "This is one small glass. Its step scatters from glass to glass by 0.6 to 1.2 V, depending on the layer, so only the mean of many is a prediction. A state's shares are as the DFT code divides it among the atoms, and another division would give other shares.", "zero_of_the_shifts": "The blank only adds HfO₂ to HfO₂, which should shift nothing, yet its vacuum step lies 0.26 ± 0.05 V from that of the stack with no layer, for an unknown cause. So the zero of these shifts is unsure by about that much, and those from the blank were mostly more negative than the measured ones. This layer's mean shift is negative from the blank and positive from the stack with no layer, so the calculation doesn't show which way it moves a threshold.", "threshold_shift_of_all_cells_V": {"mean": -0.162, "standard_error": 0.073, "cells": 127, "mean_from_the_stack_with_no_layer": 0.098}, "r2SCAN": {"vacuum_step_hafnia_less_silica_eV": -0.961, "slab_gap_eV": 4.178, "highest_filled_state_shares": {"O": 0.95, "Si": 0.0, "Hf": 0.05, "Y": 0.0, "Ge": 0.0}, "lowest_empty_state_shares": {"O": 0.56, "Si": 0.02, "Hf": 0.26, "Y": 0.03, "Ge": 0.14}, "threshold_shift_V": -0.893, "largest_force_left_eV_per_angstrom": 0.059, "dopants": {"Ge": {"effective_coordination_number": 3.99, "oxygen_bond_angstrom": 1.75, "share_of_its_oxygens_on_Si": 0.21, "share_of_its_oxygens_on_Hf": 0.64}, "Y": {"effective_coordination_number": 5.44, "oxygen_bond_angstrom": 2.269, "share_of_its_oxygens_on_Si": 0.35, "share_of_its_oxygens_on_Hf": 0.82}}, "Si_O_Si_bridges": 41, "oxygens_on_one_Si": 14, "O_O_bonds": 0}, "structure_from_the_learned_potentials": {"cell_angstrom": [10.5, 10.5, 29.0], "elements": "O O O O O O O O O O Si O O Si O Si O Si Si Si O O Si O Si Si O O O O O O O O O Si Si Si Si O O O O Si Si Si Si O O O O O O Si O Si Si Si O Si Si O O O Si O O O O O O O Hf O O Hf O O O Hf Hf O Hf O Hf Hf Hf Hf O Hf O O Hf O O O Hf Hf Hf O O O O O O O O O O O O Hf Hf O Hf Hf O O O Hf O O Hf O O O O O Hf O O O O O O Hf O O Hf O O O O Hf O Y O O Ge Ge O O O Y Y O Y O O Ge O O O O O Ge", "tags": "0000001010011001100101110011100000010111111100110101001010111010101111111112112222111122112121221122222111122212112212111111212121221221221122221111111111111111111111", "positions_angstrom": [[5.554, 1.892, 6.282], [6.562, 4.452, 5.773], [10.26, 9.547, 7.719], [0.335, 1.472, 8.838], [4.855, 10.169, 7.646], [3.696, 0.195, 5.305], [9.649, 4.814, 11.732], [0.95, 10.071, 5.392], [0.828, 2.836, 15.162], [6.982, 8.707, 7.747], [5.445, 3.518, 6.576], [2.027, 8.963, 16.721], [4.623, 1.273, 11.324], [2.313, 3.588, 6.209], [0.058, 5.784, 7.984], [3.401, 7.529, 9.591], [1.54, 7.861, 11.98], [0.138, 5.9, 6.37], [1.889, 1.726, 8.441], [5.093, 5.227, 14.326], [4.656, 7.613, 8.551], [1.965, 7.263, 8.88], [5.599, 9.532, 17.092], [8.133, 3.874, 9.669], [2.177, 0.62, 5.766], [10.296, 10.442, 9.048], [7.229, 4.029, 12.105], [2.241, 10.195, 12.516], [9.182, 2.239, 11.53], [8.821, 9.131, 5.688], [3.919, 3.954, 6.118], [5.776, 3.847, 8.166], [0.394, 7.495, 6.02], [2.238, 0.575, 7.374], [6.264, 9.827, 5.506], [5.658, 0.012, 11.325], [7.304, 8.705, 6.134], [3.27, 2.182, 11.258], [0.777, 6.232, 9.321], [1.089, 6.868, 14.742], [8.855, 0.136, 9.782], [6.058, 5.39, 10.18], [3.251, 8.956, 10.359], [2.719, 5.063, 11.059], [7.601, 5.665, 6.216], [6.919, 4.729, 8.97], [8.683, 0.652, 11.32], [5.642, 5.903, 12.948], [7.612, 5.646, 7.838], [3.644, 6.34, 10.658], [9.173, 5.46, 5.769], [8.935, 1.433, 15.112], [2.057, 3.175, 7.757], [10.387, 9.056, 6.176], [0.792, 9.761, 10.172], [5.102, 0.3, 6.162], [6.593, 5.506, 11.71], [5.566, 8.991, 8.512], [1.511, 4.945, 9.983], [1.897, 9.256, 11.235], [8.583, 3.698, 11.226], [7.103, 7.134, 5.679], [2.31, 2.219, 12.581], [1.957, 2.213, 5.343], [9.365, 6.43, 11.628], [1.336, 4.87, 5.859], [5.848, 9.63, 9.977], [7.76, 6.607, 11.506], [3.664, 3.761, 11.061], [10.151, 6.896, 10.291], [2.648, 1.657, 9.852], [7.104, 0.686, 11.708], [3.857, 10.074, 13.877], [2.628, 6.65, 17.579], [2.254, 0.586, 14.967], [1.572, 7.105, 22.162], [9.761, 8.916, 17.851], [8.66, 6.176, 19.968], [8.572, 5.74, 23.638], [10.323, 4.44, 23.267], [5.075, 1.856, 22.165], [5.075, 5.737, 23.634], [10.388, 1.232, 19.277], [3.163, 8.531, 19.22], [5.728, 4.197, 17.037], [9.864, 2.727, 16.458], [6.821, 9.689, 23.264], [6.825, 4.444, 23.265], [3.434, 7.86, 14.138], [3.283, 10.462, 19.573], [6.821, 8.216, 21.872], [1.773, 1.874, 19.976], [1.572, 1.854, 22.166], [2.054, 4.577, 19.458], [1.571, 8.545, 23.687], [8.57, 0.487, 23.642], [3.355, 6.342, 19.461], [9.025, 10.121, 16.506], [10.32, 9.691, 23.265], [3.323, 2.966, 21.881], [10.323, 2.966, 21.879], [8.569, 8.546, 23.684], [5.076, 3.297, 23.692], [7.207, 5.962, 17.547], [1.295, 6.891, 19.991], [7.006, 9.974, 16.378], [3.005, 1.038, 17.818], [5.069, 0.487, 23.637], [10.323, 8.216, 21.875], [3.322, 8.218, 21.875], [10.279, 6.206, 17.846], [8.572, 7.104, 22.16], [3.259, 3.069, 18.846], [9.606, 10.41, 12.364], [5.072, 7.105, 22.16], [3.324, 4.44, 23.267], [0.426, 0.843, 17.069], [1.573, 5.736, 23.635], [9.66, 7.304, 12.929], [6.78, 5.658, 19.571], [8.674, 1.69, 20.152], [4.626, 1.928, 19.876], [0.034, 5.146, 19.568], [4.595, 4.812, 18.785], [8.573, 3.297, 23.692], [8.895, 4.416, 16.112], [10.32, 5.688, 21.68], [3.802, 3.394, 16.889], [8.573, 1.854, 22.167], [10.202, 9.481, 14.881], [1.572, 3.294, 23.695], [3.315, 0.439, 21.681], [5.322, 10.364, 18.451], [3.322, 5.689, 21.681], [10.318, 0.438, 21.682], [1.066, 8.197, 18.392], [5.072, 8.545, 23.688], [6.82, 0.439, 21.681], [3.776, 7.563, 16.243], [1.183, 10.015, 19.321], [1.569, 0.486, 23.639], [6.824, 5.689, 21.677], [6.825, 2.967, 21.878], [3.321, 9.692, 23.265], [8.822, 7.295, 15.64], [6.809, 1.606, 18.969], [6.846, 3.801, 18.894], [3.564, 4.845, 14.162], [8.812, 6.003, 16.832], [2.004, 0.21, 16.641], [10.342, 3.293, 18.506], [4.69, 1.357, 14.247], [8.76, 1.198, 17.768], [3.006, 2.889, 14.738], [0.45, 1.023, 13.571], [5.216, 6.908, 20.092], [6.703, 1.863, 14.792], [4.451, 9.611, 15.851], [5.109, 6.065, 15.731], [10.095, 7.771, 14.521], [5.326, 7.976, 17.408], [5.236, 9.582, 12.574], [1.968, 5.398, 12.457], [5.986, 3.955, 14.854], [6.384, 2.336, 16.835], [2.16, 6.896, 13.325]]}, "structure_after_r2SCAN": {"cell_angstrom": [10.5, 10.5, 29.0], "elements": "O O O O O O O O O O Si O O Si O Si O Si Si Si O O Si O Si Si O O O O O O O O O Si Si Si Si O O O O Si Si Si Si O O O O O O Si O Si Si Si O Si Si O O O Si O O O O O O O Hf O O Hf O O O Hf Hf O Hf O Hf Hf Hf Hf O Hf O O Hf O O O Hf Hf Hf O O O O O O O O O O O O Hf Hf O Hf Hf O O O Hf O O Hf O O O O O Hf O O O O O O Hf O O Hf O O O O Hf O Y O O Ge Ge O O O Y Y O Y O O Ge O O O O O Ge", "tags": "0000001010011001100101110011100000010111111100110101001010111010101111111112112222111122112121221122222111122212112212111111212121221221221122221111111111111111111111", "positions_angstrom": [[5.554, 1.892, 6.282], [6.562, 4.452, 5.773], [10.26, 9.547, 7.719], [0.335, 1.472, 8.838], [4.855, 10.169, 7.646], [3.696, 0.195, 5.305], [9.702, 4.793, 11.658], [0.95, 10.071, 5.392], [0.985, 2.676, 15.134], [6.982, 8.707, 7.747], [5.445, 3.518, 6.576], [2.214, 8.795, 16.64], [4.689, 1.241, 11.279], [2.313, 3.588, 6.209], [0.058, 5.784, 7.984], [3.414, 7.503, 9.582], [1.57, 7.803, 11.942], [0.138, 5.9, 6.37], [1.889, 1.726, 8.441], [5.237, 5.076, 14.264], [4.656, 7.613, 8.551], [1.995, 7.233, 8.85], [5.783, 9.318, 17.018], [8.138, 3.852, 9.627], [2.177, 0.62, 5.766], [10.296, 10.442, 9.048], [7.291, 4.02, 12.059], [2.316, 10.111, 12.505], [9.206, 2.22, 11.482], [8.821, 9.131, 5.688], [3.919, 3.954, 6.118], [5.776, 3.847, 8.166], [0.394, 7.495, 6.02], [2.238, 0.575, 7.374], [6.264, 9.827, 5.506], [5.72, -0.013, 11.304], [7.304, 8.705, 6.134], [3.326, 2.135, 11.221], [0.813, 6.21, 9.304], [1.202, 6.755, 14.677], [8.859, 0.115, 9.785], [6.074, 5.395, 10.176], [3.268, 8.929, 10.338], [2.767, 5.008, 11.015], [7.601, 5.665, 6.216], [6.919, 4.729, 8.97], [8.724, 0.636, 11.323], [5.74, 5.88, 12.942], [7.612, 5.646, 7.838], [3.666, 6.312, 10.643], [9.173, 5.46, 5.769], [9.1, 1.288, 15.05], [2.057, 3.175, 7.757], [10.387, 9.056, 6.176], [0.81, 9.751, 10.161], [5.102, 0.3, 6.162], [6.659, 5.5, 11.684], [5.566, 8.991, 8.512], [1.544, 4.917, 9.954], [1.916, 9.218, 11.213], [8.628, 3.68, 11.17], [7.103, 7.134, 5.679], [2.398, 2.143, 12.553], [1.957, 2.213, 5.343], [9.418, 6.407, 11.586], [1.336, 4.87, 5.859], [5.914, 9.636, 9.949], [7.819, 6.597, 11.448], [3.713, 3.71, 10.992], [10.206, 6.901, 10.268], [2.676, 1.612, 9.829], [7.15, 0.663, 11.753], [3.975, 9.941, 13.841], [2.808, 6.452, 17.482], [2.418, 0.447, 14.926], [1.83, 6.85, 22.061], [9.973, 8.797, 17.821], [8.901, 5.955, 19.877], [8.829, 5.484, 23.537], [10.58, 4.185, 23.166], [5.332, 1.601, 22.064], [5.332, 5.481, 23.533], [10.624, 1.025, 19.177], [3.384, 8.319, 19.124], [5.94, 4.01, 16.937], [10.008, 2.58, 16.407], [7.078, 9.434, 23.163], [7.082, 4.188, 23.164], [3.556, 7.733, 14.056], [3.533, 10.247, 19.478], [7.078, 7.961, 21.771], [2.013, 1.672, 19.883], [1.829, 1.599, 22.066], [2.296, 4.375, 19.352], [1.828, 8.29, 23.586], [8.828, 0.232, 23.541], [3.595, 6.145, 19.347], [9.206, 9.956, 16.455], [10.578, 9.435, 23.164], [3.58, 2.71, 21.78], [10.58, 2.711, 21.778], [8.826, 8.29, 23.583], [5.333, 3.041, 23.591], [7.401, 5.823, 17.472], [1.535, 6.677, 19.895], [7.21, 9.736, 16.356], [3.235, 0.85, 17.733], [5.326, 0.232, 23.536], [10.58, 7.961, 21.774], [3.58, 7.962, 21.774], [10.489, 6.047, 17.76], [8.829, 6.849, 22.059], [3.495, 2.863, 18.768], [9.649, 10.391, 12.356], [5.329, 6.849, 22.06], [3.581, 4.185, 23.166], [0.626, 0.687, 17.014], [1.83, 5.48, 23.534], [9.696, 7.244, 12.911], [7.012, 5.445, 19.476], [8.905, 1.444, 20.051], [4.876, 1.732, 19.782], [0.281, 4.946, 19.467], [4.833, 4.607, 18.685], [8.83, 3.042, 23.591], [9.084, 4.293, 16.029], [10.577, 5.432, 21.579], [4.026, 3.199, 16.8], [8.83, 1.598, 22.066], [10.386, 9.373, 14.821], [1.829, 3.039, 23.594], [3.572, 0.183, 21.58], [5.517, 10.152, 18.379], [3.58, 5.434, 21.58], [10.575, 0.183, 21.581], [1.278, 8.009, 18.319], [5.329, 8.289, 23.587], [7.077, 0.183, 21.58], [3.933, 7.386, 16.156], [1.442, 9.828, 19.22], [1.826, 0.23, 23.538], [7.081, 5.433, 21.576], [7.082, 2.712, 21.777], [3.578, 9.436, 23.164], [8.983, 7.208, 15.63], [7.037, 1.411, 18.864], [7.086, 3.599, 18.762], [3.725, 4.661, 14.077], [9.009, 5.868, 16.771], [2.193, 0.042, 16.591], [10.557, 3.111, 18.426], [4.837, 1.213, 14.179], [8.96, 1.051, 17.672], [3.158, 2.734, 14.707], [0.574, 0.91, 13.569], [5.456, 6.685, 19.996], [6.876, 1.73, 14.634], [4.659, 9.436, 15.765], [5.251, 5.87, 15.686], [10.225, 7.669, 14.478], [5.466, 7.772, 17.334], [5.308, 9.487, 12.49], [2.052, 5.315, 12.437], [6.179, 3.819, 14.738], [6.597, 2.15, 16.695], [2.249, 6.832, 13.247]]}, "run_times": ["melt and quench of 2 cells with the learned potential PET-MAD, 64 runs (166 atoms): 2,985 to 5,822 s each on 4 vCPUs (AMD EPYC, Intel Xeon).", "r²SCAN relaxation, 128 runs (166 atoms): 103 to 894 s each on 16 vCPUs (AMD EPYC, Intel Xeon).", "HSE06 single point, 4 runs (166 atoms): 470 to 863 s each on 16 vCPUs (AMD EPYC, Intel Xeon)."]}